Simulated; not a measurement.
{"formula": "RbBrO3", "space_group": "R3m", "property": "large polarons", "method": {"name": "r²SCAN, by Fröhlich's model and Feynman's solution of it, from the band masses, the Born charges and the vibrations at Γ", "program": "dft", "known_error": "In our tests on six simple semiconductors and halides, the electrons' coupling lay within 20% of the value that follows from measurements in five (listed by Devreese, arXiv:cond-mat/0004497) and was half of it in CuCl (whose measured phonon we took from memory), and holes, edges of d or f bands and compounds of Pb, Bi or Po weren't tested."}, "notes": ["Spin–orbit coupling is left out. Where an edge is made of the levels of Br, other than s levels, it can change that carrier's mass severalfold, and the other values change with the mass.", "Masses are in electron masses, at the polar phonons' energy from each band edge, and α is the Fröhlich coupling. The model leaves out short-range forces, which can trap a carrier whatever its α.", "Here k is in the reciprocal vectors of the cell that is given.", "The remaining notes are on the crystal's structure and ground state.", "The gap in r²SCAN is typically 20 to 30% too narrow, by our tests."], "caution": "Some of these results are doubtful; see the notes after them.", "structure": {"cell": {"a": 6.204, "c": 8.099}, "sites": [["Rb", "3a", 0, 0, 0], ["Br", "3a", 0, 0, 0.4731], ["O", "9b", 0.1409, 0.8591, 0.3877]], "relaxed_in": "r²SCAN", "starting_structure": "a calculated one from the Materials Project"}, "values": {"electron_frohlich_coupling": 4.44, "electron_polaron_binding_meV": 127, "electron_polaron_mass_m_e": 2.7, "hole_frohlich_coupling": 7.58, "hole_polaron_binding_meV": null, "hole_polaron_mass_m_e": null, "mean_longitudinal_polar_phonon_meV": 27}, "ground_state": {"method": "r²SCAN", "program": "dft", "energy_above_hull_meV_per_atom": 134, "magnetic_order": "none"}, "notes_on_the_results": {"notes": ["ε∞ is 2.73 and ε₀ is 5.90, and 1/ε∞ − 1/ε₀, as a mean over directions, is 0.197. The longitudinal polar modes that screen most lie between 13 and 103 meV. One mean stands for them only roughly.", "Electrons, at the zone-boundary point k = (0, 0, 1.5): the conductivity mass is 0.87, and α uses ⟨√m⟩² = 0.85, over 2 bands. Summed over the polar modes, α is 4.44, and with a mean phonon of 27 meV the length √(ħ/2mω) is 12.9 Å. The polaron is bound by 127 meV, and its mass is 2.7. The bands' mixing, which is left out, would make the polaron heavier. By direction and band, the masses run from about 0.50 to 1.6 or more, so one mass stands for them only roughly.", "Holes, at the zone-boundary point k = (0, 0, 1.5): the conductivity mass is 2.3, and α uses ⟨√m⟩² = 2.6. Summed over the polar modes, α is 7.58, and with a mean phonon of 28 meV the length √(ħ/2mω) is 7.3 Å. The polaron is bound by 248 meV, and its mass is 150. With the band's anisotropy, the coupling is taken to add to the polaron's mass as α = 9.10 would in a round band. By direction and band, the masses run from about 1.2 to 4.1 or more, so one mass stands for them only roughly. The polaron's binding and mass count as no value, since so strongly coupled a carrier may well trap itself and hop, which a large polaron's model doesn't describe.", "The remaining notes are on the crystal's structure and ground state.", "Learned potentials relaxed some other structures of this formula and put them higher, and DFT didn't calculate them, so one may still be lower."]}, "run_times": {"this_property": ["r²SCAN DFPT Γ-point phonons, permittivity and Born charges with their ground state (5 atoms, 108 k-points, further k-points of its own for the field's response): 31 s on 4 vCPUs (Intel Xeon).", "r²SCAN single point with band energies (5 atoms, 108 k-points, bands at 56 k-points): 8 s on 4 vCPUs (Intel Xeon).", "Together these used 2.6 vCPU-minutes."]}}